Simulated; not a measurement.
{"defect": "one of the stack's own Ge–Ge bonds", "passivant": "2 F", "place": "1.1 Å into the Ge from interface 2, Ge(001) under nitrided GeO₂", "stack": "nitrided GeO₂ on Ge(001)", "series": ["the passivants of one bond (at Ge5–Ge6, one of the stack's own Ge–Ge bonds) in a stack of nitrided GeO₂ on Ge(001), by the passivant"], "model": "The clean cell has 193 atoms and is 11.4 × 11.4 Å in the plane. It repeats 17 Å of Ge and 11 Å of amorphous GeO₂, with no vacuum. In the plane the Ge has r²SCAN's lattice constant (a = 5.677 Å). The film is one small, fully bonded network of about 3.6 g/cm³, which stands in for the glass. It has five N atoms near interface 1 and three near interface 2, but its band edges and permittivity are taken as the pure oxide's. The channel's atoms with one, two and three bonds to O or N number 1, 7 and 0 at interface 1, and 4, 3 and 1 at interface 2. The cell is one of 48 networks that were annealed by switching bonds under a model of springs, with four H atoms on chosen sorts of site. The learned potential PET-MAD relaxed the lowest, and r²SCAN chose among eight for a low energy, a clean gap, a small field in the channel and a usual density. The cell was aged until 47 anneals and pushes with PET-MAD proposed nothing that r²SCAN put 0.01 eV lower. r²SCAN then relaxed its atoms and its period. A real interface has many local structures, and this is only one.", "method": "Plane-wave PAW DFT in our DFT code, with waves that fade out about a cutoff of 510 eV and end at 561, the one k-point (¼, ¼, ¼) and 0.01 eV of Gaussian smearing. The meta-GGA r²SCAN and the screened hybrid HSE06 each relaxed all the atoms, at a fixed lattice. The learned potential PET-MAD, which knows no charge, relaxed 44 starts of the bare defect and 54 with the passivant, and proposed their forms. Rough neutral single points, and then the relaxed states' orbitals, suggested which charges could be stable with the Fermi level between about -1.6 and 1.8 eV on HSE06's scale below. No charge past ±4 was tried, nor past ±2 in a cell that differs from the clean one only by an O atom or an added H. r²SCAN relaxed the likeliest forms, and any that were built by rule, with the charge +2, +1 or 0 when bare and +2, +1, 0, −1 or −2 with the passivant. In each charge that the bare defect or the passivated one held, it also relaxed any new form among the lowest two that another learned potential found from those forms and 32 or more distortions. For the bare and the passivated defect that search had two rounds, whose starts and forms are counted together, repeats included. The second had more and other distortions, and handed up to twice as many forms to r²SCAN. HSE06 relaxed the lowest of them, and further starts. Each charge's lowest state was then solved again with a free spin and a search for lower electronic states. A charge counts only if it stays at the defect, and its periodic images are removed by this study's own solution of Komsa and Pasquarello's model for layered dielectrics. The single points are only of the charges that HSE06 holds. So small a cell can't show a shallow level. A layer's band edges are calculated apart, in the same functional on a k-mesh, and lined up by the potential at its inner atoms. They are the bulk material's, and lack a thin layer's confinement, though a monolayer's are those of the lone sheet. A crystal's have r²SCAN's shift from spin–orbit coupling, which nothing else has, and a glass's lie in the tails of its bands. No energy has vibrations or temperature.", "known_errors": "Against 10 measured activation energies of H₂'s reaction with dangling bonds and of the H's loss, with zero-point terms, HSE06 was 0.35 eV off on average (16% of their size). That missed our marks, but beat predicting no change between like cases. The others' mean misses were: HISS 0.36 eV (17%), r²SCAN 0.39 eV (18%). At the Si and Ge of a channel, its barriers counted from H₂ in the gas were on average 0.33 eV too low (21%), and its energies to free an H atom 0.48 eV too high (18%). Some of the measured barriers count from H₂ dissolved in the oxide, which could move that first error by 0.1 eV (6%) either way. Those are all in Si, SiGe, SiC or SiO₂, and no other material's, passivant's or step's energy was checked. r²SCAN's anharmonic X–H stretches were on average 2.6% from 12 measured ones, some of them on free surfaces. That failed our check, as it did no better between like cases than predicting no change. Against 10 measured levels of dangling bonds at Si and SiC under SiO₂, HSE06 was 0.58 eV off on average (28% of the gap). That failed our check, as it did no better between like cases than predicting no change. On Si its +1/0 levels were on average 0.31 eV too low (28%), and its 0/−1 levels 0.13 eV too high (12%). On SiC those of a C adatom over a second-layer C, which may not be the measured centre, were 2.01 eV too high (62%). Against 46 measured levels of main-group defects in bulk crystals, placed in the middle of such stacks' channels, HSE06 gave a value for 43, and was 0.13 eV off on average (7% of the gap). That missed our marks, but beat predicting no change between like cases. Against 24 measured levels of transition metals placed likewise, HSE06 was 0.18 eV off on average (13% of the gap). That passed our check. Against 9 measured levels in insulators, which are less surely assigned, HSE06 gave a value for 7, and was 0.54 eV off on average (8% of the insulator's calculated gap), mostly too low. That missed our marks, but beat predicting no change between like cases. Against 36 measured valence offsets at insulators, HSE06 was 0.73 eV off on average (36% of their size), mostly too low. That missed our marks, but beat predicting no change between like cases. HSE06's isotropic hyperfine couplings were a median of 22% from 9 measured ones. That missed our marks, but beat predicting no change between like cases. A 4×4 k-mesh moved r²SCAN's formation energies of seven defects by up to 0.03 eV (about 1%) in a stack on Si that is 12 Å wide, and a Si vacancy's by 0.18 eV (about 5%) in one of 11 Å. The search for forms had one round unless the method says two, and it can miss a lower one, above all in a glass. After one round, a harder search put some charge over 0.1 eV lower in r²SCAN in 18 of 70 random defects, by 0.55 eV on average (19% of those formation energies) and up to 1.3. After two, a third round did so in 8 of 50 others, by 0.47 eV on average (23% of those formation energies) and up to 1.0. A state with fewer than two unpaired electrons had our DFT code's light search for lower electronic states, and its standard one lowered none of 180 such states. In 139 defects, VASP's r²SCAN levels on the same structures differed by 0.02 eV on average (0.8% of the first layer's HSE06 gap). In 73 cases drawn at random, a wider search from another seed found a passivated form over 0.1 eV lower in r²SCAN for 21, by up to 3.44 eV (74% of its binding energy). In 69 cases, VASP's r²SCAN binding energy on the same structures differed by 0.03 eV on average (0.5%).", "notes": ["The lone interstitial: In HSE06's charge +1 it brings the new bonds Ge37–F194 and Ge45–F194. In HSE06's charge −1 it makes no bond.", "At a level outside the gap of Ge, one of the two charges would in time give its carrier to those bands. It stays at the defect here, since this thin cell's gap is wider or its own atoms hold it.", "Bare: In HSE06's charge +1 the defect's rebonding has left Ge3 short of a bond, about 4 Å away and 0.8 Å into the Ge from interface 2, Ge(001) under nitrided GeO₂. In charge +1 an unpaired electron is centred there. A carrier on such an atom counts as staying at the defect, but the place given and the model of the images don't follow it there. ", "With the passivant: In HSE06 these atoms have left their sites in the clean stack, by up to 1.5 Å: in charge +2, +1 and −2, Ge6. The energies and levels of such a charge include that rearrangement."], "conventions": "Edges, levels and orbitals count from each functional's own valence edge of Ge, where that layer comes nearest to the bare defect, though a lone interstitial inside that layer counts from the edge at its own place. A built-in field makes that edge vary with depth, which moves any energy that changes the charge. A binding energy is what it takes to remove the passivant, and a reaction energy is negative where passivation gives energy off. An energy at an edge or at mid-gap has the Fermi level there in Ge, and each defect in its lowest held charge. Atoms keep their numbers in the clean stack, added ones follow those, and z runs across the layers. Each near atom is at its periodic image nearest the defect, so a bond may cross the cell's edge. An IAO charge is an atom's charge in our DFT code's intrinsic atomic orbitals.", "band_edges_eV": {"HSE06": {"Ge": {"valence": 0.0, "conduction": 0.67}, "amorphous GeO₂": {"valence": -3.35, "conduction": 1.84}}, "HISS": {"Ge": {"valence": 0.0, "conduction": 0.93}, "amorphous GeO₂": {"valence": -3.85, "conduction": 2.43}}, "TASK": {"Ge": {"valence": 0.0, "conduction": 0.73}, "amorphous GeO₂": {"valence": -2.94, "conduction": 2.29}}, "r²SCAN": {"Ge": {"valence": 0.0}, "amorphous GeO₂": {"valence": -2.65, "conduction": 1.29}}, "G₀W₀ from HSE06, in the bulk crystal, on HSE06's scale, with no like correction to the defect's levels": {"known_error": "G₀W₀'s edges aren't shown to be better than the hybrids'.", "Ge": {"valence": -0.51, "conduction": 0.27}}}, "binding_energy_eV": {"against 2 free F atoms": {"with both in charge +2": {"HSE06": 7.47, "HISS": 7.53, "r²SCAN": 8.06}, "with both in charge +1": {"HSE06": 7.1, "HISS": 7.11, "r²SCAN": 7.66}, "with both in charge 0": {"HSE06": 6.84, "HISS": 7.04, "r²SCAN": 7.44}, "at the valence edge": {"HSE06": 6.84, "HISS": 7.04, "r²SCAN": 7.44}, "at mid-gap": {"HSE06": 6.84, "HISS": 7.04, "r²SCAN": 7.44}, "at the conduction edge": {"HSE06": 6.84, "HISS": 7.04, "r²SCAN": 7.44}}, "against 2 separate atoms of interstitial F, as found at one place 7.0 Å into the Ge": {"at the valence edge, where HSE06 gives that the charge +1": {"HSE06": 1.73, "r²SCAN": 2.02}, "at mid-gap, where HSE06 gives that the charge −1": {"HSE06": 1.74, "r²SCAN": 1.75}, "at the conduction edge, where HSE06 gives that the charge −1": {"HSE06": 1.07, "r²SCAN": 1.49}}}, "reaction_energy_at_mid-gap_eV": {"exchanging atoms with F₂ molecules": {"HSE06": -5.29, "HISS": -5.74, "r²SCAN": -5.73}, "from 2 HF, giving off H₂": {"HSE06": 0.52, "HISS": 0.34, "r²SCAN": -0.09}}, "effect on the gap of Ge": {"bare, it is neutral across the gap; with the passivant, it is neutral across the gap": ["HSE06", "HISS", "TASK", "r²SCAN"]}, "lowest_held_charges_as_the_Fermi_level_rises_through_that_gap": {"bare": {"HSE06": ["0"], "HISS": ["0"], "TASK": ["0"], "r²SCAN": ["0"]}, "passivated": {"HSE06": ["0"], "HISS": ["0"], "TASK": ["0"], "r²SCAN": ["0"]}}, "charge_transition_levels_eV": {"bare": {"+2/+1, which are never the lowest together in HSE06": {"HSE06": 0.11, "HISS": 0.2, "TASK": -0.14, "r²SCAN": -0.11}, "+2/0": {"HSE06": -0.58, "TASK": -0.94, "r²SCAN": -0.72}, "+1/0, which are never the lowest together in HSE06": {"HSE06": -1.27, "HISS": -1.26, "TASK": -1.75, "r²SCAN": -1.34}}, "passivated": {"+2/+1, which are never the lowest together in HSE06": {"r²SCAN": 0.29}, "+2/0": {"HISS": -0.28, "TASK": -0.57, "r²SCAN": -0.41}, "+1/0, which are never the lowest together in HSE06": {"HSE06": -1.01, "HISS": -1.18, "TASK": -1.41, "r²SCAN": -1.12}, "0/−2": {"HSE06": 1.03, "HISS": 1.35, "TASK": 0.97, "r²SCAN": 0.7}}}, "agreement_of_the_functionals": {"spread_of_the_binding_energy_at_mid-gap": "0.60 eV, or 9% of HSE06's binding energy", "all_give_the_reaction_with_the_elements_one_sign": true}, "bare_at_mid-gap_in_HSE06": [{"charge": "0", "net_spin_moment_mu_B": 0, "atoms": [{"atom": "Ge5", "bonds_angstrom": {"N106": 1.846, "Ge13": 2.414, "Ge14": 2.431, "Ge6": 2.476}, "bond_angles_degrees": [96.0, 101.2, 109.3, 111.1, 115.1, 121.6], "iao_charge": 0.37, "iao_charge_in_the_clean_stack": 0.37}, {"atom": "Ge6", "bonds_angstrom": {"O174": 1.812, "Ge9": 2.429, "Ge16": 2.474, "Ge5": 2.476}, "bond_angles_degrees": [95.6, 102.6, 109.6, 110.5, 110.6, 126.0], "iao_charge": 0.47, "iao_charge_in_the_clean_stack": 0.47}], "distances_across_the_defect_angstrom": {"Ge5–Ge6": 2.48}, "largest_move_of_a_host_atom_angstrom": {"within 5 Å": 0.01, "beyond": 0.0}, "included_correction_for_periodic_images_eV": 0.0}], "passivated_in_HSE06": [{"charge": "+2", "net_spin_moment_mu_B": 0, "atoms": [{"atom": "F194", "bonds_angstrom": {"Ge6": 1.886, "Ge9": 1.92}, "bond_angles_degrees": [145.3], "iao_charge": -0.46}, {"atom": "F195", "bonds_angstrom": {"Ge5": 1.831}, "iao_charge": -0.56}, {"atom": "Ge5", "bonds_angstrom": {"N106": 1.828, "F195": 1.831, "Ge13": 2.411, "Ge14": 2.432}, "bond_angles_degrees": [89.2, 96.5, 98.2, 109.4, 119.6, 129.3], "iao_charge": 0.85, "iao_charge_in_the_clean_stack": 0.37}, {"atom": "Ge6", "bonds_angstrom": {"O174": 1.757, "F194": 1.886, "O149": 1.901, "Ge16": 2.476}, "bond_angles_degrees": [84.7, 93.2, 104.7, 105.9, 109.2, 141.8], "iao_charge": 1.21, "iao_charge_in_the_clean_stack": 0.47}, {"atom": "Ge9", "bonds_angstrom": {"F194": 1.92, "Ge17": 2.44, "Ge22": 2.457, "Ge1": 2.467}, "bond_angles_degrees": [90.7, 98.9, 106.0, 110.3, 119.2, 131.4], "iao_charge": 0.41, "iao_charge_in_the_clean_stack": -0.03}], "distances_across_the_defect_angstrom": {"Ge5–Ge6": 4.0}, "new_bonds_angstrom": {"Ge5–F195": 1.83, "Ge6–O149": 1.9, "Ge6–F194": 1.89, "Ge9–F194": 1.92}, "broken_bonds_angstrom": {"Ge5–Ge6": 4.0, "Ge6–Ge9": 3.63}, "largest_move_of_a_host_atom_angstrom": {"within 5 Å": 1.44, "beyond": 0.23}, "included_correction_for_periodic_images_eV": 0.24}, {"charge": "+1", "net_spin_moment_mu_B": 1, "atoms": [{"atom": "F194", "bonds_angstrom": {"Ge6": 1.776}, "iao_charge": -0.5}, {"atom": "F195", "bonds_angstrom": {"Ge5": 1.84}, "iao_charge": -0.55}, {"atom": "Ge5", "bonds_angstrom": {"N106": 1.827, "F195": 1.84, "Ge13": 2.414, "Ge14": 2.427}, "bond_angles_degrees": [89.7, 95.6, 99.4, 109.7, 120.8, 127.6], "iao_charge": 0.84, "iao_charge_in_the_clean_stack": 0.37}, {"atom": "Ge6", "bonds_angstrom": {"O174": 1.762, "F194": 1.776, "O149": 1.93, "Ge16": 2.489}, "bond_angles_degrees": [87.7, 98.1, 104.8, 105.1, 112.8, 137.4], "iao_charge": 1.24, "iao_charge_in_the_clean_stack": 0.47}, {"atom": "Ge9", "bonds_angstrom": {"Ge17": 2.425, "Ge22": 2.425, "Ge1": 2.449}, "bond_angles_degrees": [110.7, 112.4, 136.4], "iao_charge": 0.17, "iao_charge_in_the_clean_stack": -0.03}], "distances_across_the_defect_angstrom": {"Ge5–Ge6": 3.99}, "new_bonds_angstrom": {"Ge5–F195": 1.84, "Ge6–O149": 1.93, "Ge6–F194": 1.78}, "broken_bonds_angstrom": {"Ge5–Ge6": 3.99, "Ge6–Ge9": 3.76}, "largest_move_of_a_host_atom_angstrom": {"within 5 Å": 1.32, "beyond": 0.27}, "hirshfeld_spins": {"Ge1": 0.1, "Ge8": 0.05, "Ge17": 0.04}, "hyperfine_couplings_MHz": [{"atom": "F194", "isotope": "F-19", "isotropic": 232.3, "principal_values": [216.2, 216.8, 263.8]}, {"atom": "Ge1", "isotope": "Ge-73", "isotropic": -211.1, "principal_values": [-215.1, -209.5, -208.7]}, {"atom": "Ge9", "isotope": "Ge-73", "isotropic": -55.5, "principal_values": [-84.8, -41.7, -40.1]}, {"atom": "Ge8", "isotope": "Ge-73", "isotropic": -70.5, "principal_values": [-74.0, -69.1, -68.2]}], "localised_orbitals": [{"eV": 0.05, "spin": "up", "filling": 1.0, "largest_shares": {"Ge9": 0.23, "Ge1": 0.09, "Ge8": 0.04, "Ge17": 0.04}}], "included_correction_for_periodic_images_eV": 0.08}, {"charge": "0", "net_spin_moment_mu_B": 0, "atoms": [{"atom": "F194", "bonds_angstrom": {"Ge6": 1.784}, "iao_charge": -0.54}, {"atom": "F195", "bonds_angstrom": {"Ge5": 1.845}, "iao_charge": -0.55}, {"atom": "Ge5", "bonds_angstrom": {"N106": 1.826, "F195": 1.845, "Ge13": 2.413, "Ge14": 2.447}, "bond_angles_degrees": [87.4, 88.4, 95.0, 113.3, 119.4, 127.3], "iao_charge": 0.84, "iao_charge_in_the_clean_stack": 0.37}, {"atom": "Ge6", "bonds_angstrom": {"O174": 1.784, "F194": 1.784, "Ge9": 2.419, "Ge16": 2.61}, "bond_angles_degrees": [90.4, 91.3, 105.0, 112.0, 125.4, 127.2], "iao_charge": 1.0, "iao_charge_in_the_clean_stack": 0.47}], "distances_across_the_defect_angstrom": {"Ge5–Ge6": 3.92}, "new_bonds_angstrom": {"Ge5–F195": 1.84, "Ge6–F194": 1.78}, "broken_bonds_angstrom": {"Ge5–Ge6": 3.92}, "largest_move_of_a_host_atom_angstrom": {"within 5 Å": 0.98, "beyond": 0.83}, "included_correction_for_periodic_images_eV": 0.0, "near_atoms_angstrom": {"Ge6": [0.83, 0.76, -0.15], "F195": [-0.98, -0.33, 0.71], "O174": [0.35, -0.24, -1.54], "Ge9": [2.05, -0.51, 1.51], "Ge134": [-1.12, -0.45, -2.43], "Ge16": [-0.69, 2.38, 1.23], "Ge5": [-2.21, -1.66, 0.38], "F194": [2.36, 1.22, -0.95], "N106": [-2.32, -1.34, -1.41], "Ge22": [0.57, -1.76, 3.0], "O138": [0.39, 2.49, -2.48], "Ge14": [-0.73, -3.23, 1.53], "Ge21": [-2.17, 1.11, 2.86], "O149": [1.87, 3.62, -0.37], "Ge13": [-3.79, -0.36, 1.67], "Ge133": [1.65, 3.61, -2.09], "Ge119": [-3.68, -2.26, -2.12], "O166": [-3.95, -3.14, -0.59], "O179": [3.96, 0.38, -3.48], "Ge131": [4.77, -0.58, -2.2], "O148": [5.2, 0.54, -0.94], "O165": [3.15, 3.23, -2.84], "Ge3": [3.43, 4.07, 0.4]}}, {"charge": "−2", "net_spin_moment_mu_B": 0, "atoms": [{"atom": "F194", "bonds_angstrom": {"Ge6": 1.846}, "iao_charge": -0.57}, {"atom": "F195", "bonds_angstrom": {"Ge5": 1.803}, "iao_charge": -0.55}, {"atom": "Ge5", "bonds_angstrom": {"F195": 1.803, "N106": 1.831, "Ge13": 2.428, "Ge14": 2.444}, "bond_angles_degrees": [90.2, 93.8, 93.8, 116.2, 118.6, 124.5], "iao_charge": 0.85, "iao_charge_in_the_clean_stack": 0.37}, {"atom": "Ge6", "bonds_angstrom": {"F194": 1.846, "O174": 1.863, "Ge9": 2.566}, "bond_angles_degrees": [87.9, 91.1, 102.1], "iao_charge": 0.68, "iao_charge_in_the_clean_stack": 0.47}, {"atom": "Ge16", "bonds_angstrom": {"Ge7": 2.479, "Ge21": 2.495, "Ge24": 2.504}, "bond_angles_degrees": [90.1, 103.2, 105.8], "iao_charge": -0.08, "iao_charge_in_the_clean_stack": -0.09}], "distances_across_the_defect_angstrom": {"Ge5–Ge6": 4.11}, "new_bonds_angstrom": {"Ge5–F195": 1.8, "Ge6–F194": 1.85}, "broken_bonds_angstrom": {"Ge5–Ge6": 4.11, "Ge6–Ge16": 3.05}, "largest_move_of_a_host_atom_angstrom": {"within 5 Å": 1.52, "beyond": 0.35}, "localised_orbitals": [{"spin": "both", "filling": 1.0, "share_on_the_near_atoms": 0.55, "largest_shares": {"Ge16": 0.17, "Ge6": 0.16, "Ge24": 0.06, "O174": 0.05}}], "included_correction_for_periodic_images_eV": 0.15}], "higher_forms_with_the_passivant": {"charge +2": {"r²SCAN": [{"eV_higher": 0.51, "net_spin_moment_mu_B": 0, "new_bonds_angstrom": {"Ge5–O166": 2.04, "Ge6–O149": 1.97, "Ge6–F194": 1.79, "Ge6–F195": 2.07, "Ge9–F195": 1.94}, "broken_bonds_angstrom": {"Ge5–Ge6": 4.54, "Ge6–Ge9": 3.26}}]}, "charge 0": {"HSE06": [{"eV_higher": 0.08, "net_spin_moment_mu_B": 0, "new_bonds_angstrom": {"Ge5–F194": 1.86, "Ge6–O149": 2.12, "Ge134–F195": 1.82}, "broken_bonds_angstrom": {"Ge5–Ge6": 3.96}}], "r²SCAN": [{"eV_higher": 0.07, "net_spin_moment_mu_B": 0, "new_bonds_angstrom": {"Ge5–F195": 1.88, "Ge6–F194": 1.78}, "broken_bonds_angstrom": {"Ge5–Ge6": 3.87}}, {"eV_higher": 0.1, "net_spin_moment_mu_B": 0, "new_bonds_angstrom": {"Ge5–F195": 1.84, "Ge6–F194": 1.77}, "broken_bonds_angstrom": {"Ge5–Ge6": 4.02}}, {"eV_higher": 0.18, "net_spin_moment_mu_B": 0, "new_bonds_angstrom": {"Ge5–O166": 2.1, "Ge5–F195": 2.1, "Ge6–F195": 1.9, "Ge131–F194": 1.85}, "broken_bonds_angstrom": {"Ge5–Ge6": 3.88}}, {"eV_higher": 0.54, "net_spin_moment_mu_B": 0, "new_bonds_angstrom": {"Ge5–F195": 1.99, "Ge6–F195": 1.94, "Ge9–F194": 1.94}, "broken_bonds_angstrom": {"Ge5–Ge6": 3.83}}, {"eV_higher": 1.37, "net_spin_moment_mu_B": 0, "new_bonds_angstrom": {"Ge5–F195": 1.85, "Ge6–O149": 1.94, "Ge6–F194": 1.75}, "broken_bonds_angstrom": {"Ge5–Ge6": 4.0, "Ge6–Ge9": 3.97}}]}}, "charges_tried_and_not_held_with_the_passivant": {"HSE06": {"−1": "an electron lay in the stack's own empty states, wholly or in part"}, "r²SCAN": {"−1": "an electron lay in the stack's own empty states, wholly or in part"}}, "run_times": ["r²SCAN relaxation in our DFT code, 46 runs (193 to 195 atoms): 110 to 2,538 s each on 16 vCPUs (AMD EPYC, AMD EPYC 9755, Intel Xeon, Intel Xeon 6975P-C).", "search of the defect's forms with the learned potential PET-MAD, 6 runs (193 to 195 atoms): 168 to 299 s each on 16 vCPUs (AMD EPYC, Intel Xeon).", "r²SCAN single point with a search for lower states in our DFT code, 9 runs (193 to 195 atoms): 179 to 705 s each on 16 vCPUs (AMD EPYC, Intel Xeon, Intel Xeon 6975P-C).", "r²SCAN rough single points on the proposed forms in our DFT code, 15 runs (193 to 195 atoms): 63 to 420 s each on 16 vCPUs (AMD EPYC, Intel Xeon, Intel Xeon 6975P-C).", "relaxations with a learned potential, and not DFT, 16 runs (193 to 195 atoms): 4 to 14 s each on one shared H100.", "HSE06 relaxation in our DFT code, 5 runs (193 atoms): 240 to 1,762 s each on 32 vCPUs (AMD EPYC, AMD EPYC 9755, Intel Xeon).", "HSE06 single point with a search for lower states in our DFT code, 7 runs (193 to 195 atoms): 42 to 53 s each on one H100.", "HSE06 single point with a search for lower states in our DFT code, 3 runs (193 atoms): 692 to 5,745 s each on 32 vCPUs (AMD EPYC, Intel Xeon).", "HISS single point with a search for lower states in our DFT code, 3 runs (193 atoms): 917 to 1,705 s each on 32 vCPUs (AMD EPYC, Intel Xeon).", "HISS single point with a search for lower states in our DFT code, 5 runs (193 to 195 atoms): 61 to 78 s each on one H100.", "TASK single point with a search for lower states in our DFT code, 4 runs (193 atoms): 161 to 429 s each on 16 vCPUs (AMD EPYC, Intel Xeon).", "r²SCAN relaxation in our DFT code, 9 runs (193 to 195 atoms): 14 to 29 s each on one H100.", "r²SCAN single point with a search for lower states in our DFT code, 3 runs (194 to 195 atoms): 13 to 23 s each on one H100.", "HSE06 relaxation in our DFT code, 9 runs (194 to 195 atoms): 19 to 74 s each on one H100.", "TASK single point with a search for lower states in our DFT code, 4 runs (195 atoms): 15 to 28 s each on one H100."]}